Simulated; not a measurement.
{"formula": "Sc2Ga", "space_group": "P6_3/mmc", "property": "magnetic moments under pressure", "method": {"name": "r²SCAN, from cells of slightly less and more volume with the shape and atoms relaxed, at 0 K", "program": "dft", "known_error": "In our tests of r²SCAN on three strongly magnetic metals, the net moment's fall with pressure was within 12% of the measured one in two of them, but three times too small in YFe₂, and in 29 crystals whose d ln m/d ln V was 1 or more, another meta-GGA found no magnetic order in half, and typically differed by a factor of two in the rest."}, "caution": "The crystal's structure or ground state is in some doubt; see the notes after the results.", "structure": {"cell": {"a": 4.799, "c": 6.116}, "sites": [["Sc", "2a", 0, 0, 0], ["Sc", "2c", "1/3", "2/3", 0.25], ["Ga", "2d", "1/3", "2/3", 0.75]], "relaxed_in": "r²SCAN", "starting_structure": "a calculated one from the Open Quantum Materials Database"}, "values": {"log_moment_slope_with_log_volume": 0.28, "hydrostatic_bulk_modulus_GPa": 77.0}, "ground_state": {"method": "r²SCAN", "program": "dft", "energy_above_hull_meV_per_atom": 0, "magnetic_order": "ferromagnetic", "kind_of_order_is_decided_in_this_method": false}, "notes_on_the_results": {"notes": ["With 2% less and more volume (steps of 0.02 in ln V), and the shape and atoms relaxed, in the same magnetic order, the pressure changes by +1.60 and −1.48 GPa, which is a bulk modulus of 77.0 GPa. Each 1% of volume changes a by 0.30% and c by 0.40%.", "The integral of the spin density's size, which is 0.36 μB per atom, changes by −0.55% when squeezed and by +0.59% when stretched, so d ln m/d ln V is 0.28. The net moment changes by −0.001 and +0.002 μB per formula unit.", "The remaining notes are on the crystal's structure and ground state.", "The crystal's relaxation began in space group Pnma with 12 atoms in the primitive cell, and ended within 0.03 Å of the higher symmetry of space group P6_3/mmc.", "The magnetic order is undecided, since the lowest states are too close to rank with confidence. DFT often gives a metal weak moments that the real one lacks, so this one's may not be real."]}, "run_times": {"this_property": ["r²SCAN relaxation in a fixed cell, 6 runs (12 atoms, 360 k-points, spin-polarised): from 12 s (1 step) to 59 s (2 steps) on 16 vCPUs, summing to 3.6 min."]}}